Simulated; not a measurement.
{"formula": "Ta2MnPd9", "space_group": "P4/mmm", "property": "Bader charges", "method": {"name": "r²SCAN, with Bader's analysis of the density", "program": "our DFT code", "known_error": "In our tests on over 100 crystals, our DFT code's and VASP's mean charges of an element differed by 0.01 e in the median, and by about 0.3 e at most, in perchlorates, where our DFT code's match a calculation with all the electrons."}, "notes": ["Sites are numbered by element in the order of the structure's list, and are given only where an element's atoms differ by 0.05 e or more.", "A Bader charge is not an oxidation state: in a salt it's usually smaller, and in an alloy it also counts how the atoms share the space.", "Our own script averages the atoms' charges, and gives any maximum of the density on a bond between two like atoms of a non-metal or metalloid to those atoms.", "Electrons between the atoms, as in an electride, count as an atom's unless the density has a maximum there.", "The values leave out spin–orbit coupling.", "The remaining notes are on the crystal's structure and ground state.", "r²SCAN can give a metal moments that are too large, or that the real one lacks, and can choose the wrong order."], "values": {"mean_charges_e": {"Ta": 1.61, "Mn": 0.92, "Pd": -0.46}, "charges_of_unlike_sites_e": {"Pd1": -0.4, "Pd2": -0.48, "Pd3": -0.49, "Pd4": -0.45}, "mean_basin_volumes_Å3": {"Ta": 12.9, "Mn": 11.4, "Pd": 16.1}}, "structure": {"cell": {"a": 3.925, "c": 11.79}, "sites": [["Ta", "2g", 0, 0, 0.3254], ["Mn", "1a", 0, 0, 0], ["Pd", "1c", 0.5, 0.5, 0], ["Pd", "2e", 0, 0.5, 0.5], ["Pd", "2h", 0.5, 0.5, 0.3372], ["Pd", "4i", 0, 0.5, 0.1712]], "relaxed_in": "r²SCAN", "starting_structure": "a calculated one from the Alexandria database"}, "ground_state": {"method": "r²SCAN", "program": "our DFT code", "energy_above_hull_meV_per_atom": 21, "magnetic_order": "antiferromagnetic"}, "run_times": {"this_property": ["Our DFT code, r²SCAN single point with Bader charges (24 atoms, 400 k-points, spin-polarised): 62 s on 16 vCPUs (AMD EPYC)."]}}